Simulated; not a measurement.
{"formula": "Sr3Ga3TaSi2O14", "space_group": "P321", "property": "the electronic and static permittivities, Born charges and optical vibrations at Γ", "method": {"name": "the dielectric response, starting from the crystal as relaxed in PBE+D3", "program": "our DFT code", "run_in": "PBE+D3", "as_run": ["Our DFT code calculated the response to a field and the vibrations at Γ by perturbation theory in PBE+D3, for the relaxed crystal."], "by_quantity": ["birefringence: PBE+D3, of the electrons alone, at long wavelengths; in size", "refractive index: PBE+D3, of the electrons alone, at long wavelengths"], "in_general": "Perturbation theory gives the electronic permittivity and, except in most magnets, the Born charges. Where it can't take the ground state's functional, another stands in. Harmonic vibrations give the ions' part. Against measurements, r²SCAN's electronic permittivity was typically 5% off (HSE06's 2%), at worst 31% high or 66% low, and the top frequency 3%. Across 120 crystals, r²SCAN's static permittivity was typically 4% off below 20, and 21% above. Our DFT code gives the electrons' response and force constants. A repeat uses VASP. Our own scripts take slopes where runs give only forces or Berry phases, impose symmetry and sum rules, find the modes, and apply Gonze and Lee's formulas."}, "notes": ["Our DFT code calculated the response to a field and the vibrations at Γ by perturbation theory in PBE+D3, for the relaxed crystal."], "structure": {"cell": {"a": 8.331, "c": 5.096}, "sites": [["Sr", "3e", 0.428, 0, 0], ["Ga", "3f", 0.7462, 0, 0.5], ["Ta", "1a", 0, 0, 0], ["Si", "2d", "1/3", "2/3", 0.5367], ["O", "2d", "1/3", "2/3", 0.2214], ["O", "6g", 0.0931, 0.2224, 0.2308], ["O", "6g", 0.1659, 0.6913, 0.673]], "relaxed_in": "PBE+D3", "starting_structure": "a measured one from the Crystallography Open Database"}, "values": {"electronic_permittivity": 3.45, "static_permittivity": 15.3, "refractive_index": 1.857, "birefringence": 0.07, "lowest_optical_vibration_at_Γ_in_cm⁻¹": 59, "highest_vibration_at_Γ_without_the_longitudinal_shift_in_cm⁻¹": 970, "highest_vibration_at_Γ_with_the_longitudinal_shift_in_cm⁻¹": 1003}, "notes_on_the_results": {"notes": ["Electronic permittivity ε∞, with the ions held: 3.36 in the plane of a and b and 3.62 along c, with a mean of 3.45. Well below the gap and above the vibrations, the mean gives a refractive index of 1.857, and the birefringence is 0.070, with the higher index for a field along c.", "Born charges in e, as means over directions, with their range over an element's sites: Sr +2.56, Ga +2.99, Ta +5.91, Si +3.09, O −2.21 to −1.82.", "Static permittivity, with the ions free and the cell held: 12.4 in the plane of a and b and 21.1 along c, with a mean of 15.3. Of the 11.9 that the ions add to the mean, 2.93 comes from the vibration at 59 cm⁻¹ (kinetic energy 71% O and 21% Sr) and 2.29 from that at 177 cm⁻¹ (56% O, 24% Ga and 16% Sr). The polar vibrations' mean frequency, weighted by what each adds and taken over inverse squares, is 99 cm⁻¹.", "Optical vibrations at Γ, without the longitudinal shift, run from 59 to 970 cm⁻¹, and number 66. The lowest one's kinetic energy is 71% O and 21% Sr, and the highest one's 57% O and 43% Si. With the field that a long polar wave brings, the highest frequency in any direction is 1003 cm⁻¹."]}, "run_times": {"this_calculation": ["Our DFT code, PBE+D3 DFPT Γ-point phonons, permittivity and Born charges with their ground state (23 atoms, 36 k-points, 6×6×6 k-mesh for the field's response in a reduced basis): 4.8 min on 16 vCPUs (AMD EPYC)."]}}